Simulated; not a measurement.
{"formula": "LaRhPdGe2", "space_group": "P4/nmm", "property": "plasma frequency and Fermi velocity", "method": {"name": "r²SCAN", "program": "The DFT code and BoltzTraP2 26.3.1", "known_error": "In our tests on 28 metals, its plasma frequencies missed the measured ones by 13% in the median and were mostly too high, most of all in the magnets Fe and FeSn, at 1.7 and 2.6 times the measured."}, "notes": ["BoltzTraP2 interpolated the bands from 1768 irreducible k-points. The sums over the Fermi surface are at 300 K, without spin–orbit coupling. The plasma frequency is Drude's, unscreened. All electrons are taken to have one mean free path λ, which isn't calculated. Correlations that make electrons heavier are left out."], "caution": "The crystal's structure or ground state is in some doubt; see the notes after the results.", "values": {"plasma_frequency_eV": 4.1, "rms_fermi_velocity_1e5_m_per_s": 5.52, "resistivity_times_mean_free_path_1e-16_ohm_m2": 16.7, "lowest_plasma_frequency_eV": 2.03, "highest_plasma_frequency_eV": 4.81, "resistivity_times_mean_free_path_along_best_axis_1e-16_ohm_m2": 12.1, "resistivity_times_mean_free_path_along_worst_axis_1e-16_ohm_m2": 70.6}, "structure": {"origin_choice": 2, "cell": {"a": 4.28, "c": 10.367}, "sites": [["La", "2c", 0.25, 0.25, 0.2533], ["Rh", "2a", 0.75, 0.25, 0], ["Pd", "2c", 0.25, 0.25, 0.6324], ["Ge", "2b", 0.75, 0.25, 0.5], ["Ge", "2c", 0.25, 0.25, 0.8768]], "relaxed_in": "r²SCAN", "starting_structure": "a calculated one from the Materials Project"}, "ground_state": {"method": "r²SCAN", "program": "dft", "energy_above_hull_meV_per_atom": 2, "magnetic_order": "none"}, "notes_on_the_results": {"notes": ["The plasma frequency is 4.81 eV in the ab plane and 2.03 along c, with a root mean square of 4.10. On their own k-mesh, these sums have 0.40 states per eV and atom at the Fermi level.", "The resistivity times λ is 12.1 × 10⁻¹⁶ Ω m² in the ab plane and 70.6 along c, with a harmonic mean of 16.7.", "The remaining notes are on the crystal's structure and ground state.", "Learned potentials relaxed some other structures of this formula and put them higher, and DFT didn't calculate them, so one may still be lower."]}, "run_times": {"this_property": ["r²SCAN single point with band energies (10 atoms, 256 k-points, bands at 50 k-points): 22 s on 4 vCPUs (AMD EPYC).", "r²SCAN single point with band energies, 9 runs (10 atoms, 256 k-points): from 10 s (bands at 126 k-points) to 28 s (bands at 884 k-points) on 16 vCPUs (AMD EPYC), summing to 3.1 min.", "BoltzTraP2, band interpolation and Boltzmann transport, 5 runs (10 atoms, 7 bands): from 4 s (50 irreducible k-points) to 24 s (1,768 irreducible k-points) on 4 vCPUs (AMD EPYC), summing to 43 s.", "Together these used 55 vCPU-minutes."]}}